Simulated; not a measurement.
{"formula": "C6H3B3F9K3", "space_group": "P-1", "property": "spin–orbit splittings at the band edges", "method": {"name": "r²SCAN with spin–orbit coupling", "program": "dft", "known_error": "In our tests on 11 semiconductors with no atom heavier than tellurium, r²SCAN's split-off energies were typically 5% under the measured ones (in Carrier and Wei, arXiv:cond-mat/0403409), while its gaps are usually too narrow, and its spin splittings have had only one test against measurement (Sakano et al., arXiv:1205.3005)."}, "notes": ["The bands, and so the gap, were made self-consistent with spin–orbit coupling, with no atom moved.", "The crystal has an inversion, which with time reversal keeps every level twofold, so no band's spins are split.", "Coordinates of k are in the reciprocal axes of the conventional cell.", "The remaining notes are on the crystal's structure and ground state.", "The gap in r²SCAN+rVV10 is typically 20 to 30% too narrow, by our tests."], "caution": "The crystal's structure or ground state is in some doubt; see the notes after the results.", "values": {"r²SCAN_gap_without_the_coupling_eV": 4.98, "r²SCAN_gap_with_the_coupling_eV": 4.98, "valence_top_at": "zone-boundary point k = (0, 0.5, 0)", "conduction_bottom_at": "near k = (0.42, 0.12, 0.42)", "valence_spin_splitting_meV": 0, "valence_spin_splitting_coefficient_α_eV_Å": 0, "conduction_spin_splitting_meV": 0, "conduction_spin_splitting_coefficient_α_eV_Å": 0}, "structure": {"cell": {"a": 7.207, "b": 8.777, "c": 11.027, "alpha": 68.32, "beta": 75.05, "gamma": 70.95}, "sites": [["K", "2i", 0.0401, 0.2696, 0.227], ["K", "2i", 0.2623, 0.11, 0.5965], ["K", "2i", 0.285, 0.7943, 0.0437], ["B", "2i", 0.1747, 0.2174, 0.923], ["B", "2i", 0.2022, 0.7995, 0.4394], ["B", "2i", 0.4939, 0.2915, 0.2358], ["C", "2i", 0.344, 0.3028, 0.8257], ["C", "2i", 0.3561, 0.4581, 0.8266], ["C", "2i", 0.3609, 0.6985, 0.3463], ["C", "2i", 0.3594, 0.5411, 0.3429], ["C", "2i", 0.4911, 0.2258, 0.7406], ["C", "2i", 0.5023, 0.5389, 0.7445], ["H", "2i", 0.252, 0.5144, 0.8988], ["H", "2i", 0.2442, 0.4812, 0.4091], ["H", "2i", 0.4967, 0.0982, 0.745], ["F", "2i", 0.0005, 0.3412, 0.9554], ["F", "2i", 0.0643, 0.7073, 0.5281], ["F", "2i", 0.0846, 0.9535, 0.3606], ["F", "2i", 0.1144, 0.1203, 0.8676], ["F", "2i", 0.2352, 0.1042, 0.0458], ["F", "2i", 0.2939, 0.8472, 0.5141], ["F", "2i", 0.309, 0.8113, 0.7906], ["F", "2i", 0.3891, 0.186, 0.3438], ["F", "2i", 0.4027, 0.329, 0.1235]], "relaxed_in": "r²SCAN+rVV10", "starting_structure": "a measured one from the Crystallography Open Database"}, "ground_state": {"method": "r²SCAN+rVV10", "program": "dft", "energy_above_hull_meV_per_atom": 89, "magnetic_order": "none"}, "notes_on_the_results": {"notes": ["Without the coupling, neither edge is a threefold level that lies clear of the other bands, so no split-off energy is given.", "The remaining notes are on the crystal's structure and ground state.", "Its volume ends 6% smaller than in the measured structure from which it began."]}, "run_times": {"this_property": ["r²SCAN single point, 2 runs (48 atoms): 10 s (18 k-points) and 22 s (75 k-points) on 16 vCPUs (AMD EPYC).", "r²SCAN single point with band energies, 2 runs (48 atoms, 18 k-points): 27 s (bands at 68 k-points) and 35 s (bands at 96 k-points) on 16 vCPUs (AMD EPYC).", "r²SCAN+SOC single point with band energies (48 atoms, 18 k-points, with a search for the band edges over many further k-points): 57 s on 16 vCPUs (AMD EPYC).", "Together these used 40 vCPU-minutes."]}}